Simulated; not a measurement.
{"formula": "La2SnS5", "space_group": "Pbam", "property": "doping limits", "method": {"name": "r²SCAN supercells of the charged native defects, at one k-point, corrected for their size, and set against HSE06's band edges", "program": "VASP 6.6.1, with our DFT code for the band edges and the permittivity, and pydefect 0.10.1 for the correction", "known_error": "Where two crystals' limits differed by 0.75 eV or more, the one with the lower value had reached the higher measured carrier density in 26 of 26 p-type pairs, mostly against three oxides, and 36 of 47 n-type ones, and in wide gaps the limits can be too hopeful by 0.7 eV or more."}, "notes": ["A limit is the Fermi level at which the first of these native defects costs nothing, and says nothing of whether a dopant dissolves or is shallow."], "caution": "The crystal's structure or ground state is in some doubt; see the notes after the results.", "values": {"host_band_gap_eV": 0.59, "p_type_limit_above_valence_band_eV": -0.01, "n_type_limit_below_conduction_band_eV": -0.81, "growth_for_these_limits": "the best for each doping"}, "structure": {"cell": {"a": 7.978, "b": 11.352, "c": 4.024}, "sites": [["La", "4g", 0.0742, 0.3312, 0], ["Sn", "2b", 0, 0, 0.5], ["S", "2d", 0, 0.5, 0.5], ["S", "4g", 0.1867, 0.0697, 0], ["S", "4h", 0.1431, 0.7987, 0.5]], "relaxed_in": "r²SCAN", "starting_structure": "a calculated one from the Materials Project"}, "ground_state": {"method": "r²SCAN", "program": "our DFT code", "energy_above_hull_meV_per_atom": 0, "magnetic_order": "none"}, "notes_on_the_results": {"notes": ["The limits are from vacancies of La, Sn and S; interstitial La, Sn and S; the antisites S on La, S on Sn, La on S, Sn on La, La on Sn and Sn on S. Net charges are in brackets, with any spin. With its electrons paired, each is taken at its usual charges, or, if it has none, at growing charges of both signs, up to one that is too great for it, and beyond 4 only as far as its ions' full charges lead. Unpaired electrons are tried where one of those states has a level for them. A listed state needn't be the defect's stable one anywhere in the gap, and at a high charge may include carriers that the host traps beside it. The supercell has 64 atoms, and its images lie 11.3 Å apart. There, at one mean-value k-point, away from Γ, VASP relaxed 82 defect structures with PBEsol, and then, with r²SCAN, each defect's best at each charge that it held. A relaxation stops, often at its first step in the second functional, once it is predicted to gain under 4 meV more in the first or 8 meV in the second, and that gain is counted. One that runs out of steps may have up to 50 meV left. The size correction (after Kumagai and Oba) uses a static permittivity of 22 to 27 by axis, from our DFT code's perturbation theory with r²SCAN. That functional gives this crystal a direct gap of only 0.31 eV, so the permittivity is a rough one, from a coarse k-mesh that avoids the points of high symmetry.", "Aligned by the mean electrostatic potential, HSE06's valence-band top lies 0.30 eV below r²SCAN's, and its conduction-band bottom 0.08 eV above r²SCAN's, whose gap is 0.21 eV with the supercell's settings. These values leave out spin–orbit coupling, which hardly changes the ground state's gap. The chemical potentials are bounded by the crystal's competing phases, calculated in our DFT code with r²SCAN at 0 K. Any lower form of its own formula is ignored.", "p-type limit: −0.01 eV, counted from the valence-band top into the gap, and so inside the band. Only with the Fermi level there would the S vacancy (2+) cost nothing. By HSE06's edges that is too near the edge to tell whether p-type doping is hindered. This is in the growth that favours p-type doping most, with chemical potentials, counted from the elements at 0 K, of −6.24 eV for La, −1.27 eV for Sn and −0.10 eV for S, in equilibrium with solid SnS₂ from the Materials Project and solid LaS₂ from the Materials Project.", "In that growth, with the Fermi level at the valence-band top, the formation energies, in the order in which the donors would pin it, are 0.02 eV for the S vacancy (2+), 1.24 eV for interstitial Sn (4+), 2.60 eV for La on S (5+), 1.16 eV for interstitial Sn (2+), 2.02 eV for interstitial Sn (3+, spin 1/2), 2.03 eV for interstitial La (3+), 2.10 eV for La on S (3+), 0.93 eV for the S vacancy (+, spin 1/2) and 4.26 eV for La on S (+). Where a defect costs more at a greater charge, by these energies it never takes that charge with the Fermi level in the gap. Around the S vacancy (2+), its 2 nearest Sn (at first 2.63 Å away) move about 0.35 Å outwards, and its nearest La (at first 3.10 Å away) moves about 0.15 Å outwards.", "n-type limit: −0.81 eV, counted from the conduction-band bottom into the gap, and so inside the band. Only with the Fermi level there would the La vacancy (3−) cost nothing. This is in the growth that favours n-type doping most, with chemical potentials, counted from the elements at 0 K, of −5.22 eV for La, −0.26 eV for Sn and −0.71 eV for S, in equilibrium with solid La₂S₃ from the Materials Project and solid SnS from the Materials Project.", "In that growth, with the Fermi level at the conduction-band bottom, the formation energies, in the order in which the acceptors would pin it, are 2.44 eV for the La vacancy (3−), 0.85 eV for La on Sn (−), 0.94 eV for Sn on La (−), 1.94 eV for the S vacancy (2−), 4.53 eV for the Sn vacancy (4−), 4.10 eV for the Sn vacancy (3−, spin 1/2), 2.75 eV for the La vacancy (2−, spin 1/2), 1.49 eV for the S vacancy (−, spin 1/2), 4.61 eV for S on La (3−), 3.29 eV for Sn on S (2−), 4.30 eV for S on La (2−, spin 1/2), 2.58 eV for Sn on S (−, spin 1/2), 3.76 eV for S on La (−) and 4.83 eV for La on S (−). Where a defect costs more at a greater charge, by these energies it never takes that charge with the Fermi level in the gap. Around the La vacancy (3−), its 9 nearest S (at first 2.84 to 3.31 Å away) move about 0.05 Å outwards.", "S on La (+), S on Sn (2+), S on Sn (+), La on S (4+) and Sn on La (+) are left out, since each doesn't hold that charge here, and takes electrons from the valence band or from distant atoms. La on S (2+), interstitial S (2−), interstitial S (−), S on La (5−), S on La (4−), La on S (3−) and La on S (2−) are left out, since each doesn't hold that charge here, and gives electrons to the conduction band or to distant atoms. Whether a defect holds a charge was tested only in PBEsol or r²SCAN, so a state that is left out might be held with the Fermi level between r²SCAN's band edge and HSE06's. Both limits lie beyond r²SCAN's own band edges, so such a state could pin the Fermi level sooner. A hole or an electron in a wide orbital that is made of a band's own states is taken to move with that band's edge from r²SCAN to HSE06. The formation energies above include that change, which is 0.08 eV for the S vacancy (+, spin 1/2), 0.08 eV for interstitial Sn (3+, spin 1/2), 0.30 eV for the La vacancy (2−, spin 1/2), 0.15 eV for Sn on S (2−) and 0.08 eV for Sn on S (−, spin 1/2). Far inside a band, a charge state that wasn't calculated can form first. So may one that the defect doesn't hold at the band's edge. Such a limit can therefore be too hopeful, by up to about 1 eV.", "The remaining notes are on the crystal's structure and ground state.", "In r²SCAN, a gap as narrow as this crystal's is often half the real one, or less."]}, "run_times": {"this_property": ["Our DFT code, r²SCAN single point (16 atoms, 24 k-points): 13 s on 4 vCPUs (AMD EPYC).", "Our DFT code, HSE06 single point with band energies, 2 runs (16 atoms, 48 k-points): 2.0 min (bands at 1 k-point) and 2.6 min (bands at 4 k-points) on 32 vCPUs (AMD EPYC).", "Our DFT code, r²SCAN single point with band energies (16 atoms, 72 k-points, bands at 4 k-points): 24 s on 4 vCPUs (AMD EPYC).", "Our DFT code, r²SCAN DFPT permittivity and Born charges with their ground state (16 atoms, 30 k-points): 2.5 min on 16 vCPUs (AMD EPYC).", "Our DFT code, r²SCAN DFPT Γ-point phonons with their ground state (16 atoms, 30 k-points): 21 min on 16 vCPUs (AMD EPYC).", "pydefect, finite-size charge corrections, 105 runs: 2 to 4 s each on 4 vCPUs, summing to 4.5 min.", "Its runs, timed or not, include those on the perfect crystal, and any on an element, but not those behind its hull of competing phases."]}}